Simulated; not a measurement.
{"formula": "C6H14Mo2N2O8S4Zn", "space_group": "P2_1", "property": "effective masses", "method": {"name": "r²SCAN+rVV10 without spin–orbit coupling or phonons, as the bare bands' conductivity masses, averaged over each edge's carriers at 300 K", "program": "The DFT code and BoltzTraP2 26.3.1"}, "notes": ["A carrier's mass is the harmonic mean over directions.", "The distance to the next band is the least at one k-point, among the states within 0.1 eV of the edge.", "A density-of-states mass gives the effective density of states at 300 K, and can lie under the conductivity mass where a band isn't parabolic.", "Values are capped at 50 mₑ. A heavier mass is only rough, and the interpolation's noise can make it far too light.", "Coordinates of k are in the reciprocal axes of the conventional cell.", "The remaining notes are on the crystal's structure and ground state.", "The gap in r²SCAN+rVV10 is typically 20 to 30% too narrow, by our tests."], "caution": "Some of these results are doubtful; see the notes after them.", "structure": {"cell": {"a": 8.618, "b": 10.259, "c": 9.826, "beta": 108.42}, "sites": [["N", "2a", 0.0172, 0.0015, 0.4853], ["N", "2a", 0.1753, 0.1599, 0.9953], ["H", "2a", 0.0536, 0.4534, 0.7378], ["H", "2a", 0.0796, 0.5645, 0.5354], ["H", "2a", 0.1168, 0.0576, 0.4901], ["H", "2a", 0.1002, 0.0822, 0.992], ["H", "2a", 0.136, 0.7604, 0.3052], ["H", "2a", 0.1632, 0.1853, 0.8916], ["H", "2a", 0.2389, 0.9083, 0.3682], ["H", "2a", 0.3372, 0.3313, 0.4799], ["H", "2a", 0.3439, 0.1351, 0.6538], ["H", "2a", 0.3774, 0.0305, 0.0257], ["H", "2a", 0.4152, 0.7116, 0.8959], ["H", "2a", 0.4296, 0.1261, 0.5328], ["H", "2a", 0.4429, 0.2395, 0.9313], ["H", "2a", 0.4774, 0.4202, 0.581], ["Zn", "2a", 0.4653, 0.8904, 0.6582], ["Mo", "2a", 0.0571, 0.8885, 0.6927], ["Mo", "2a", 0.1124, 0.3304, 0.1116], ["C", "2a", 0.0102, 0.4066, 0.6327], ["C", "2a", 0.1356, 0.3091, 0.6164], ["C", "2a", 0.1512, 0.8381, 0.384], ["C", "2a", 0.3466, 0.122, 0.0678], ["C", "2a", 0.3705, 0.1107, 0.2273], ["C", "2a", 0.4567, 0.2306, 0.045], ["O", "2a", 0, 0.3995, 0.9555], ["O", "2a", 0.135, 0.2925, 0.4867], ["O", "2a", 0.2192, 0.9809, 0.7826], ["O", "2a", 0.2265, 0.2484, 0.7198], ["O", "2a", 0.2855, 0.1907, 0.2737], ["O", "2a", 0.3899, 0.0748, 0.5977], ["O", "2a", 0.4547, 0.3493, 0.5085], ["O", "2a", 0.4738, 0.0341, 0.3021], ["S", "2a", 0.0799, 0.7015, 0.8297], ["S", "2a", 0.1633, 0.5019, 0.2749], ["S", "2a", 0.229, 0.7646, 0.5641], ["S", "2a", 0.3957, 0.3882, 0.1018]], "relaxed_in": "r²SCAN+rVV10", "starting_structure": "a measured one from the Crystallography Open Database"}, "values": {"electron_mass_mₑ": 47, "electron_masses_by_direction_mₑ": {"along a": 25, "along b": "over 50", "normal to the ab plane": "over 50"}, "electron_density_of_states_mass_mₑ": 16, "effective_density_of_conduction_states_at_300_K_per_cm3": 1.5e+21, "conduction_bottom_at": "zone-boundary point k = (0, 0, 0.5)", "distance_to_the_next_conduction_band_eV": 0.0, "hole_mass_mₑ": "over 50", "hole_masses_by_direction_mₑ": {"along b": 31, "at 2° from the normal to the bc plane": "over 50", "at 2° from c": "over 50"}, "hole_density_of_states_mass_mₑ": 21, "effective_density_of_valence_states_at_300_K_per_cm3": 2.4e+21, "valence_top_at": "zone-boundary point k = (0, 0, 0.5)", "distance_to_the_next_valence_band_eV": 0.0}, "ground_state": {"method": "r²SCAN+rVV10", "program": "dft", "energy_above_hull_meV_per_atom": 136, "magnetic_order": "none"}, "notes_on_the_results": {"notes": ["Electrons, whose edge lies at the zone-boundary point k = (0, 0, 0.5): 24.9 mₑ along a, 59 along b and 140 normal to the ab plane, with a harmonic mean of 46.8. Their density-of-states mass, with all bands and valleys, is 15.6 mₑ. At the edge's own wavevector, the next band lies 0.02 eV higher. Among the states within 0.1 eV of the edge, that vertical distance falls to zero.", "Holes, whose edge lies at the zone-boundary point k = (0, 0, 0.5): 30.9 mₑ along b, 160 at 2° from the normal to the bc plane and 360 at 2° from c, with a harmonic mean of 73. Their density-of-states mass, with all bands and valleys, is 20.7 mₑ. At the edge's own wavevector, the next band lies 0.07 eV lower. Among the states within 0.1 eV of the edge, that vertical distance falls to zero."], "on_the_method": {"known_error": "We have no test on bands as narrow as its electrons' and holes', whose masses depend strongly on the functional, and whose real carriers often hop as small polarons."}}, "run_times": {"this_property": ["r²SCAN+rVV10 single point with band energies, 5 runs (74 atoms, 16 k-points): from 14 s (bands at 2 k-points) to 4.8 min (bands at 320 k-points) on 16 vCPUs (AMD EPYC), summing to 11 min.", "BoltzTraP2, band interpolation and Boltzmann transport (74 atoms, 10 bands, 75 irreducible k-points): 2 s on 4 vCPUs (Intel Xeon).", "Together these used 2.9 vCPU-hours."]}}